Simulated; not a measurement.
{"material": "amorphous In₇₄Zn₂₀W₆ oxide", "family": "amorphous oxide semiconductors", "design": {"base": "In", "second": "W", "second_percent": 6, "third": "Zn", "third_percent": 20, "fourth": null, "fourth_percent": 0}, "nominal_atomic_percent": {"In": 29.72, "O": 59.84, "W": 2.41, "Zn": 8.03}, "method": "One cell of this glass, which learned potentials quenched from the melt and DFT then relaxed. One cell's values scatter about the glass's. Springs kept the hot anions from pairing. So fast a quench leaves more disorder than a real glass has, and the composition may really crystallise or unmix. VASP then calculated the cells in r²SCAN+rVV10 at one k-point, without spin. A cell counts as relaxed if no force is over 0.15 eV/Å. A learned potential proposes how the ions follow a strain or a field, and directions in which it slides are pinned. That can leave one cell's modulus a fifth too high. The moduli are Voigt's averages, an upper bound. Neighbours are counted within 1.32 times the cation's usual distance to its three nearest anions, and their means are over the cations. The mean bond length averages each kind of bond's median. The formation energy is from the elements' crystals and molecules, whose runs had their own cutoff and k-meshes, with no correction. The electrons' responses are plain r²SCAN's. ε∞ is from our DFT code, by perturbation theory on a 3×3×3 mesh, with the cells as VASP had relaxed them. The ions' part of κ is VASP's, with Born charges from a finite field at one k-point. The spectrum is VASP's, of independent electrons on a 3×3×3 mesh, with the empty bands raised by HSE06's shift. Tauc's line is fitted where α is 30,000 to 200,000 per cm, and no gap is given where it ends well below the cells' lowest transitions. The index is at 633 nm, from our DFT code's ε∞, with that spectrum's dispersion.", "check_against_measurements": {"summary": "Against measurements on dense films and bulk glasses of oxides and oxynitrides, this method's mean error, and its root-mean-square error in a change, were: density 1% low and 5% (45 cases); Young's modulus 18% low and 21% (29 cases); index 1% high and 3% (34 cases); dielectric constant κ 3% low and 37% (76 cases); Tauc gap 13% low and 23% (31 cases, and 1 with no value). Over amorphous materials of all sorts, they were 1% high and 2% for 50 bond lengths, and 1% high and 13% for 53 coordination numbers. No formation energy or thermal conductivity was compared. Those cases had ε∞ from VASP's finite field at one k-point, so the index and κ with our DFT code's ε∞ haven't been compared with measurements.", "properties": {"density": {"bar": "met", "least_change_taken_as_resolved": "12%"}, "Young's modulus": {"bar": "missed, with an error in a change of 21% (23% among films), against a bar of 11% and 64% for predicting no change", "least_change_taken_as_resolved": "26%"}, "refractive index": {"bar": "missed, with an error in a change of 4.1% among films, against a bar of 3.5% and 19% for predicting no change", "least_change_taken_as_resolved": "7%"}, "dielectric constant κ": {"bar": "missed, with an error in a change of 37% (45% among films), against a bar of 15% and 90% for predicting no change", "least_change_taken_as_resolved": "57%"}, "mean bond length": {"bar": "missed, with an error in a change of 2.7% among films, against a bar of 2% and 22% for predicting no change", "least_change_taken_as_resolved": "4%"}, "mean coordination number": {"bar": "missed, with an error in a change of 13% (15% among films), against a bar of 10% and 69% for predicting no change", "least_change_taken_as_resolved": "17%"}}}, "atoms_in_the_cell": {"In": 30, "O": 62, "W": 3, "Zn": 8}, "density_g_per_cm3": 7.022, "youngs_modulus_gpa": 117.027, "mean_coordination": 5.634, "mean_bond_length_angstrom": 2.13, "formation_energy_ev_per_atom": -1.826, "static_dielectric_constant": 17.704, "refractive_index": 2.221, "tauc_gap_ev": 2.55, "bulk_modulus_gpa": 120.355, "shear_modulus_gpa": 43.734, "electronic_dielectric_constant": 4.638, "hse06_gap_between_levels_at_gamma_ev": 2.382, "failures": [], "structure_from_the_learned_potential": {"cubic_cell_side_angstrom": 10.936, "positions_angstrom": {"In": [[2.648, 6.191, 5.217], [2.347, 8.497, 8.116], [10.644, 7.682, 3.174], [0.295, 3.126, 5.682], [0.314, 10.522, 0.138], [5.492, 4.363, 5.326], [3.328, 2.838, 7.359], [5.043, 8.377, 10.269], [3.834, 9.71, 2.224], [7.484, 9.487, 4.225], [4.481, 5.611, 8.237], [10.433, 7.872, 9.447], [8.446, 10.646, 8.816], [9.286, 2.294, 0.77], [7.307, 7.759, 7.71], [0.778, 0.49, 8.119], [5.663, 2.961, 1.093], [6.95, 5.638, 10.622], [5.2, 6.755, 2.483], [10.369, 6.94, 6.152], [2.434, 9.355, 4.98], [8.33, 8.172, 0.961], [3.725, 0.461, 10.251], [3.079, 3.766, 3.152], [10.346, 10.383, 5.405], [10.096, 5.387, 0.511], [2.073, 3.049, 0.054], [5.428, 10.512, 7.575], [2.318, 6.425, 0.529], [1.246, 5.159, 8.385]], "O": [[7.859, 3.446, 8.338], [3.897, 9.738, 8.925], [4.267, 0.197, 5.928], [6.053, 4.962, 1.611], [4.153, 5.454, 3.922], [7.203, 4.403, 4.222], [3.951, 8.355, 3.805], [8.315, 4.19, 0.35], [6.364, 7.481, 0.746], [9.138, 2.972, 5.625], [6.363, 1.847, 5.121], [6.637, 9.477, 9.067], [1.466, 4.366, 4.401], [8.36, 6.297, 6.641], [9.128, 8.765, 8.072], [6.041, 6.756, 9.069], [4.613, 1.497, 8.519], [1.792, 2.29, 2.351], [4.711, 2.399, 2.988], [2.975, 0.218, 3.723], [1.145, 7.504, 4.824], [9.888, 5.928, 4.397], [10.723, 4.749, 7.004], [5.481, 6.177, 6.399], [2.744, 3.964, 9.187], [0.668, 6.163, 10.171], [0.707, 7.185, 7.761], [3.395, 8.025, 6.379], [2.034, 10.537, 1.425], [8.926, 6.502, 2.066], [1.406, 2.208, 7.16], [0.658, 9.782, 3.623], [6.654, 1.709, 10.309], [3.829, 2.815, 5.229], [0.039, 3.472, 0.119], [8.775, 6.75, 10.21], [7.043, 1.016, 7.75], [5.628, 4.059, 9.882], [8.546, 0.347, 4.659], [10.609, 0.763, 1.859], [0.692, 6.198, 1.995], [5.328, 3.655, 7.372], [1.673, 1.065, 9.974], [9.533, 3.457, 2.672], [6.626, 7.479, 3.934], [5.06, 10.276, 0.617], [1.247, 10.021, 6.56], [2.855, 5.061, 6.917], [10.347, 8.681, 0.572], [3.003, 4.611, 1.222], [0.87, 9.538, 9.271], [9.413, 8.55, 4.851], [5.608, 10.76, 3.444], [7.909, 9.743, 2.174], [9.797, 0.468, 7.273], [3.308, 7.005, 9.44], [3.915, 2.112, 0.446], [0.465, 1.278, 4.517], [6.474, 9.151, 6.234], [9.526, 0.626, 10.308], [7.394, 1.902, 1.939], [3.764, 7.776, 1.152]], "W": [[1.164, 0.689, 2.909], [4.846, 1.201, 4.474], [6.33, 2.655, 8.817]], "Zn": [[5.19, 7.845, 5.408], [8.275, 2.389, 3.821], [7.958, 6.206, 4.618], [10.874, 4.722, 3.231], [8.253, 1.402, 6.301], [6.674, 0.125, 1.582], [8.774, 4.412, 6.925], [7.929, 4.726, 2.388]]}}, "structure_relaxed_by_dft": {"cubic_cell_side_angstrom": 10.923, "positions_angstrom": {"In": [[2.631, 6.189, 5.213], [2.339, 8.488, 8.115], [10.649, 7.702, 3.145], [0.295, 3.126, 5.683], [0.314, 10.499, 0.154], [5.493, 4.362, 5.328], [3.319, 2.82, 7.357], [5.035, 8.367, 10.262], [3.837, 9.704, 2.22], [7.473, 9.483, 4.207], [4.464, 5.601, 8.237], [10.426, 7.858, 9.439], [8.426, 10.624, 8.799], [9.273, 2.29, 0.753], [7.298, 7.733, 7.708], [0.75, 0.501, 8.137], [5.656, 2.959, 1.093], [6.937, 5.63, 10.612], [5.196, 6.745, 2.483], [10.357, 6.949, 6.141], [2.458, 9.377, 5.007], [8.319, 8.158, 0.95], [3.713, 0.457, 10.241], [3.072, 3.768, 3.145], [10.333, 10.383, 5.407], [10.087, 5.369, 0.508], [2.071, 3.043, 0.055], [5.407, 10.485, 7.556], [2.314, 6.426, 0.529], [1.237, 5.138, 8.386]], "O": [[7.86, 3.418, 8.316], [3.888, 9.722, 8.92], [4.23, 0.157, 5.907], [6.035, 4.96, 1.611], [4.151, 5.449, 3.926], [7.201, 4.391, 4.221], [3.944, 8.358, 3.813], [8.301, 4.175, 0.323], [6.351, 7.477, 0.751], [9.131, 2.962, 5.603], [6.347, 1.824, 5.162], [6.63, 9.449, 9.062], [1.468, 4.366, 4.405], [8.356, 6.29, 6.632], [9.127, 8.75, 8.052], [6.022, 6.739, 9.067], [4.606, 1.483, 8.511], [1.78, 2.307, 2.334], [4.714, 2.407, 2.993], [2.974, 0.247, 3.708], [1.15, 7.525, 4.821], [9.885, 5.951, 4.379], [10.702, 4.734, 7.01], [5.492, 6.174, 6.408], [2.762, 3.965, 9.182], [0.661, 6.157, 10.163], [0.713, 7.17, 7.75], [3.402, 8.014, 6.392], [2.039, 10.526, 1.421], [8.914, 6.475, 2.034], [1.391, 2.208, 7.17], [0.671, 9.797, 3.625], [6.647, 1.692, 10.309], [3.818, 2.791, 5.236], [0.034, 3.463, 0.059], [8.753, 6.753, 10.171], [7.023, 0.996, 7.743], [5.63, 4.034, 9.879], [8.54, 0.356, 4.637], [10.6, 0.774, 1.844], [0.711, 6.198, 1.998], [5.331, 3.642, 7.37], [1.668, 1.066, 9.969], [9.541, 3.464, 2.64], [6.62, 7.481, 3.916], [5.057, 10.263, 0.606], [1.245, 10.026, 6.576], [2.848, 5.049, 6.908], [10.36, 8.647, 0.628], [3.0, 4.612, 1.219], [0.867, 9.517, 9.283], [9.402, 8.557, 4.825], [5.604, 10.758, 3.429], [7.899, 9.733, 2.154], [9.776, 0.472, 7.268], [3.295, 6.999, 9.447], [3.91, 2.104, 0.452], [0.47, 1.293, 4.519], [6.484, 9.142, 6.225], [9.516, 0.613, 10.288], [7.396, 1.902, 1.934], [3.75, 7.778, 1.162]], "W": [[1.165, 0.696, 2.91], [4.834, 1.202, 4.472], [6.321, 2.635, 8.8]], "Zn": [[5.187, 7.837, 5.404], [8.297, 2.366, 3.798], [7.948, 6.205, 4.605], [10.867, 4.73, 3.228], [8.22, 1.408, 6.288], [6.666, 0.13, 1.551], [8.753, 4.401, 6.902], [7.914, 4.713, 2.385]]}}, "run_times": ["r²SCAN response to a field in our DFT code, 4 runs (99 to 103 atoms): 32 to 34 s each on one H100."]}